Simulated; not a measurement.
{"formula": "Nb3W2Mo2", "space_group": "R-3m", "property": "plasma frequency and Fermi velocity", "method": {"name": "r²SCAN", "program": "The DFT code and BoltzTraP2 26.3.1", "known_error": "In our tests on 28 metals, its plasma frequencies missed the measured ones by 13% in the median and were mostly too high, most of all in the magnets Fe and FeSn, at 1.7 and 2.6 times the measured."}, "notes": ["BoltzTraP2 interpolated the bands from 12546 irreducible k-points. The sums over the Fermi surface are at 300 K, without spin–orbit coupling. The plasma frequency is Drude's, unscreened. All electrons are taken to have one mean free path λ, which isn't calculated. Correlations that make electrons heavier are left out."], "values": {"plasma_frequency_eV": 6.9, "rms_fermi_velocity_1e5_m_per_s": 7.92, "resistivity_times_mean_free_path_1e-16_ohm_m2": 8.59, "lowest_plasma_frequency_eV": 6.58, "highest_plasma_frequency_eV": 7.05, "resistivity_times_mean_free_path_along_best_axis_1e-16_ohm_m2": 8.43, "resistivity_times_mean_free_path_along_worst_axis_1e-16_ohm_m2": 8.92}, "structure": {"cell": {"a": 4.536, "c": 19.502}, "sites": [["Nb", "3a", 0, 0, 0], ["Nb", "6c", 0, 0, 0.1441], ["W", "6c", 0, 0, 0.427], ["Mo", "6c", 0, 0, 0.2859]], "relaxed_in": "r²SCAN", "starting_structure": "a calculated one from the Alexandria database"}, "ground_state": {"method": "r²SCAN", "program": "dft", "energy_above_hull_meV_per_atom": 15, "magnetic_order": "none"}, "notes_on_the_results": {"notes": ["The plasma frequency is 7.05 eV in the ab plane and 6.58 along c, with a root mean square of 6.90. On their own k-mesh, these sums have 0.48 states per eV and atom at the Fermi level.", "The resistivity times λ is 8.43 × 10⁻¹⁶ Ω m² in the ab plane and 8.92 along c, with a harmonic mean of 8.59."]}, "run_times": {"this_property": ["r²SCAN single point with band energies, 2 runs (7 atoms, 392 k-points): 13 s (bands at 80 k-points) and 17 s (bands at 213 k-points) on 4 vCPUs (AMD EPYC).", "r²SCAN single point with band energies, 18 runs (7 atoms, 392 k-points): from 10 s (bands at 512 k-points) to 24 s (bands at 1,568 k-points) on 16 vCPUs (AMD EPYC), summing to 5.0 min.", "BoltzTraP2, band interpolation and Boltzmann transport, 4 runs (7 atoms, 6 bands): from 7 s (80 irreducible k-points) to 26 s (1,513 irreducible k-points) on 4 vCPUs (AMD EPYC), summing to 61 s.", "BoltzTraP2, band interpolation and Boltzmann transport, 2 runs (7 atoms, 6 bands): 57 s (3,806 irreducible k-points) and 9.7 min (12,546 irreducible k-points) on 32 vCPUs (Intel Xeon).", "Together these used 7.1 vCPU-hours."]}}